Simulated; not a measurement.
{"material": "Fm-3m HfN(100) on Pm-3n V₃Sb(100)", "family": "joints between two conductors", "design": {"substrate": "V3Sb", "film": "HfN", "fit": 1}, "method": "One abrupt interface between two stoichiometric slabs in vacuum, at 0 K, with the film strained to the substrate. Indices are on the axes of each space group's standard setting. Each crystal was relaxed beforehand in r²SCAN+rVV10 in VASP. The learned potential PET-MAD ranked its faces and endings, and with D3 chose the arrangement, and but for magnetic metals and some other magnets set the film's thinning and inner displacements and each slab's far face, which DFT holds as they are. r²SCAN+rVV10 in our DFT code (PAW, 480 eV, dipole correction) relaxed up to 6 Å on each side of the interface, and the same atoms of each slab alone, for up to three pairs of endings. The values are those of the pair with the highest work of separation less the cost of its two cuts, which is the potential's less what the bare slabs gain in DFT.", "check_against_measurements": {"summary": "The works were compared with published values for 30 pairs. The 6 pairs of solid elements, whose values rest on estimated surface energies, were 0.27 J/m² off (root mean square), but the 24 of a metal on a carbide, nitride or boride, mostly measured as liquid drops and then raised by 28% (the median by which the solid metals' calculated surface energies exceed their liquids' measured surface tensions), were 1.3 J/m² too high on average, and their differences hardly beat predicting none (1.15 against 1.26 J/m²). The work functions of 41 faces, nearly all of elements, were 0.31 eV off, and 0.11 eV too low on average. Works between other compounds, and the distance, are unchecked. About a fifth of the library was added after this comparison: most of its magnets, ordered alloys and semimetals, every crystal of over 24 atoms, and those with Pr, Nd or a noble gas.", "properties": {"work of separation": {"bar": "missed, with an error in a change of 1.18 J/m², against a bar of 0.45 and 1.44 for predicting no change", "least_change_taken_as_resolved": "1.45 J/m²"}, "contact potential": {"bar": "missed, with an error in a change of 0.41 eV, against a bar of 0.30 and 0.82 for predicting no change", "least_change_taken_as_resolved": "0.45 eV"}}}, "warnings": ["Nothing tests how far the two crystals would react in time, or whether this interface could be grown. Other faces, endings or oxygen contents can give very different values."], "substrate": {"formula": "V3Sb", "space_group": "Pm-3n", "lattice_lengths_A": [4.899, 4.899, 4.899], "face": "(100)", "cells_in_the_ending": 1, "outer_planes_before_relaxing": "V, V₂Sb at 1.2 Å, V at 2.4 Å", "on_the_relaxed_bare_face": "each element's outermost atom lies at a depth of 0.0 Å for V and 0.9 Å for Sb", "bare_work_function_eV": 3.51}, "film": {"formula": "HfN", "space_group": "Fm-3m", "lattice_lengths_A": [4.514, 4.514, 4.514], "face": "(100)", "cells_in_the_ending": 1, "outer_planes_before_relaxing": "HfN, HfN at 2.3 Å", "on_the_relaxed_bare_face": "each element's outermost atom lies at a depth of 0.0 Å for N and 0.1 Å for Hf", "note": "The lattice lengths are the unstrained crystal's, and the bare levels the strained film's.", "bare_work_function_eV": 2.58}, "fit": "5 cells of HfN(100) on 2 of V₃Sb(100), with [031] along [011], in 48.0 Å² and 100 atoms; the film is strained by −2.9% and −2.9% in the plane and +1.1% along its normal", "values": {"work_of_separation_J_per_m2": 3.1, "shortest_distance_across_A": 2.11, "contact_potential_eV": -0.94}, "standard_errors": {}, "definitions": {"work_of_separation_J_per_m2": "The energy to part the interface into two relaxed slabs, with the film still strained.", "shortest_distance_across_A": "The shortest distance between an atom of the substrate and one of the film.", "contact_potential_eV": "The film's work function less the substrate's, on the bare faces that join."}, "search": ["the learned potential PET-MAD, with D3's dispersion, relaxed 32 placings of 2 pairs of endings, and has a work of separation of 3.07 J/m² for this one", "V₃Sb ends, before relaxing and in one cell of its face, in V, V₂Sb at 1.2 Å, V at 2.4 Å", "HfN ends, before relaxing and in one cell of its face, in HfN, HfN at 2.3 Å"], "other_endings": ["in the same DFT with V₃Sb ending in V₂Sb, V at 1.2 Å, V₂Sb at 2.4 Å, which ranks 0.43 J/m² behind: contact potential −1.65 eV and work of separation 2.74 J/m², with a bare work function of 4.23 eV for V₃Sb and N–V nearest across (its joined cell's furthest atom, of Hf, moved 0.63 Å)"], "bonding": "shortest distance across 2.11 Å (N–V, the film's atom first); contacts within 1.17 times their covalent radii and 0.7 Å of both atoms' shortest: N–V 6.3 per nm² at 2.11–2.32 Å, Hf–V 14.6 per nm² at 2.67–3.20 Å, Hf–Sb 4.2 per nm² at 3.00–3.28 Å", "structure": {"cell_A": [[4.899, 4.899, 0.0], [-4.899, 4.899, 0.0], [0.0, 0.0, 38.4]], "symbols": "V V Sb V V V Sb V V V Sb V V V Sb V V V Sb V V V Sb V V V Sb V V V Sb V V V Sb V V V Sb V Hf N Hf N Hf N Hf N Hf N Hf N Hf N Hf N Hf N Hf N Hf N Hf N Hf N Hf N Hf N Hf N Hf N Hf N Hf N Hf N Hf N Hf N Hf N Hf N Hf N Hf N Hf N Hf N Hf N Hf N", "substrate_atoms": 40, "positions_from_the_learned_potential_A": [[-3.72, 4.89, 7.32], [-1.19, 4.89, 7.33], [-2.46, 7.34, 6.93], [-0.0, 2.45, 8.28], [-2.45, 6.13, 9.52], [2.45, 3.66, 9.51], [4.9, 4.9, 9.66], [-0.0, 2.45, 10.78], [-3.67, 4.9, 12.02], [-1.22, 4.9, 12.02], [2.45, 2.45, 12.02], [0.0, 2.42, 13.23], [-2.46, 6.15, 14.51], [2.45, 3.63, 14.49], [4.88, 4.89, 14.51], [0.07, 2.45, 15.65], [-3.78, 5.01, 16.99], [-1.26, 4.93, 16.72], [-2.32, 7.36, 17.16], [-0.12, 3.16, 17.96], [1.18, 4.89, 7.32], [3.71, 4.89, 7.33], [2.44, 7.34, 6.93], [-0.0, 7.35, 8.28], [2.45, 6.13, 9.52], [-2.45, 3.66, 9.51], [-0.0, 4.9, 9.66], [-0.0, 7.35, 10.78], [1.22, 4.9, 12.02], [3.67, 4.9, 12.02], [-2.45, 2.45, 12.02], [0.01, 7.37, 13.26], [2.44, 6.13, 14.42], [-2.46, 3.69, 14.42], [-0.01, 4.89, 14.37], [0.03, 7.31, 15.67], [1.39, 4.79, 16.62], [3.74, 5.14, 17.69], [-2.44, 2.51, 16.85], [0.39, 6.24, 17.97], [-3.26, 4.19, 31.24], [0.66, 1.25, 31.47], [0.65, 1.25, 29.06], [-3.26, 4.18, 29.07], [-3.26, 4.19, 26.78], [0.65, 1.25, 26.78], [0.65, 1.25, 24.5], [-3.26, 4.18, 24.55], [-3.26, 4.19, 22.27], [0.65, 1.24, 22.16], [0.69, 1.24, 19.8], [-3.27, 4.17, 20.1], [-0.32, 3.21, 31.24], [-1.3, 5.16, 31.47], [-1.3, 5.16, 29.06], [-0.32, 3.2, 29.07], [-0.33, 3.21, 26.78], [-1.3, 5.17, 26.78], [-1.31, 5.16, 24.51], [-0.32, 3.2, 24.51], [-0.32, 3.2, 22.22], [-1.3, 5.16, 22.17], [-1.36, 5.17, 19.81], [-0.32, 3.2, 20.02], [0.66, 6.14, 31.24], [-0.32, 8.1, 31.47], [-0.33, 8.1, 29.06], [0.66, 6.14, 29.07], [0.65, 6.14, 26.78], [-0.33, 8.1, 26.78], [-0.33, 8.1, 24.5], [0.66, 6.14, 24.52], [0.65, 6.15, 22.23], [-0.32, 8.11, 22.16], [-0.33, 8.12, 19.81], [0.65, 6.14, 20.03], [3.6, 5.16, 31.24], [2.62, 7.12, 31.47], [2.61, 7.12, 29.06], [3.6, 5.16, 29.07], [3.59, 5.17, 26.78], [2.61, 7.12, 26.78], [2.61, 7.12, 24.49], [3.59, 5.16, 24.5], [3.59, 5.16, 22.21], [2.62, 7.12, 22.14], [2.62, 7.14, 19.79], [3.61, 5.17, 19.89], [-2.28, 7.12, 31.24], [1.64, 4.18, 31.47], [1.63, 4.18, 29.06], [-2.28, 7.12, 29.07], [-2.28, 7.12, 26.78], [1.63, 4.19, 26.78], [1.63, 4.19, 24.5], [-2.28, 7.12, 24.56], [-2.29, 7.12, 22.29], [1.63, 4.19, 22.15], [1.66, 4.18, 19.77], [-2.28, 7.12, 20.15]], "relaxed_positions_A": [[-3.72, 4.89, 7.32], [-1.19, 4.89, 7.33], [-2.46, 7.34, 6.93], [-0.0, 2.45, 8.28], [-2.45, 6.13, 9.52], [2.45, 3.66, 9.51], [4.9, 4.9, 9.66], [-0.0, 2.45, 10.78], [-3.67, 4.9, 12.02], [-1.22, 4.9, 12.02], [2.45, 2.45, 12.02], [0.0, 2.42, 13.24], [-2.45, 6.13, 14.51], [2.43, 3.65, 14.49], [4.88, 4.89, 14.53], [0.06, 2.45, 15.69], [-3.78, 4.99, 17.0], [-1.29, 4.96, 16.74], [-2.35, 7.38, 17.11], [-0.11, 3.17, 17.97], [1.18, 4.89, 7.32], [3.71, 4.89, 7.33], [2.44, 7.34, 6.93], [-0.0, 7.35, 8.28], [2.45, 6.13, 9.52], [-2.45, 3.66, 9.51], [-0.0, 4.9, 9.66], [-0.0, 7.35, 10.78], [1.22, 4.9, 12.02], [3.67, 4.9, 12.02], [-2.45, 2.45, 12.02], [0.01, 7.35, 13.26], [2.42, 6.09, 14.4], [-2.46, 3.71, 14.41], [-0.01, 4.88, 14.38], [0.05, 7.28, 15.67], [1.37, 4.8, 16.66], [3.75, 5.12, 17.65], [-2.43, 2.5, 16.83], [0.36, 6.33, 18.0], [-3.25, 4.19, 31.31], [0.67, 1.25, 31.54], [0.66, 1.25, 29.13], [-3.25, 4.19, 29.14], [-3.26, 4.19, 26.85], [0.66, 1.25, 26.85], [0.66, 1.25, 24.54], [-3.26, 4.19, 24.6], [-3.25, 4.19, 22.29], [0.65, 1.25, 22.21], [0.69, 1.24, 19.81], [-3.26, 4.18, 20.14], [-0.31, 3.21, 31.31], [-1.29, 5.17, 31.54], [-1.3, 5.17, 29.13], [-0.32, 3.21, 29.14], [-0.32, 3.21, 26.85], [-1.3, 5.17, 26.85], [-1.3, 5.17, 24.54], [-0.32, 3.21, 24.57], [-0.31, 3.21, 22.23], [-1.29, 5.16, 22.22], [-1.35, 5.18, 19.82], [-0.32, 3.21, 20.06], [0.67, 6.15, 31.31], [-0.31, 8.11, 31.54], [-0.32, 8.11, 29.13], [0.66, 6.15, 29.14], [0.66, 6.15, 26.85], [-0.32, 8.11, 26.85], [-0.32, 8.11, 24.54], [0.67, 6.15, 24.58], [0.66, 6.15, 22.24], [-0.32, 8.11, 22.21], [-0.32, 8.13, 19.85], [0.66, 6.15, 20.08], [3.6, 5.17, 31.31], [2.62, 7.13, 31.54], [2.62, 7.13, 29.13], [3.6, 5.17, 29.14], [3.6, 5.17, 26.85], [2.62, 7.13, 26.85], [2.62, 7.13, 24.54], [3.6, 5.17, 24.56], [3.6, 5.17, 22.24], [2.63, 7.13, 22.19], [2.62, 7.14, 19.82], [3.61, 5.18, 19.96], [-2.27, 7.13, 31.31], [1.65, 4.19, 31.54], [1.64, 4.19, 29.13], [-2.28, 7.13, 29.14], [-2.28, 7.13, 26.85], [1.64, 4.19, 26.85], [1.64, 4.19, 24.54], [-2.28, 7.13, 24.6], [-2.28, 7.13, 22.29], [1.64, 4.2, 22.21], [1.67, 4.18, 19.78], [-2.28, 7.13, 20.16]], "largest_force_eV_per_A": 0.054}, "run_times": ["structure search with the learned potential PET-MAD and D3 (100 atoms): 277 s on 16 vCPUs (AMD EPYC).", "r²SCAN+rVV10 relaxation of a slab in our DFT code, 4 runs (40 to 100 atoms): 97 to 423 s each on 16 vCPUs (Intel Xeon).", "r²SCAN+rVV10 single point of a slab in our DFT code, 4 runs (40 to 100 atoms): 80 to 683 s each on 16 vCPUs (Intel Xeon).", "r²SCAN+rVV10 relaxation of a slab in our DFT code (60 atoms): 400 s on 16 vCPUs (Intel Xeon).", "r²SCAN+rVV10 single point of a slab in our DFT code (60 atoms): 581 s on 16 vCPUs (Intel Xeon)."]}